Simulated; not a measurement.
{"formula": "Y6Ag3Al", "space_group": "P2_1/m", "property": "orbital make-up of the electronic states", "method": {"name": "r²SCAN, with Löwdin's projections of the states", "program": "our DFT code", "known_error": "In our tests on 61 crystals, our DFT code and VASP agreed within 0.05 eV on a centre and 1 point on a share nine times in ten, but another choice of orbitals often changes a share by 10 to 60% of itself, and typically moves a centre by 0.1 eV, or by 0.3 for an early metal's d and 0.7 for a metal's p."}, "notes": ["Our DFT code projects the states on free atoms' orbitals, made orthogonal by Löwdin's method, and our own script averages over energy, so counts and shares are approximate.", "A shell's centre is the mean energy of the middle 80% of its filled states, over all its element's atoms, and its marks are the means around their 10% and 90% points. Its count includes its share of the bonds, so a formally empty shell has one too.", "Energies are from the Fermi level, and states are counted down to −12 eV, or −17 for Y 4d and Al 3p. A shell may have gaps between its marks, so its centre is a mean and needn't be a level. Weight in a distant band can pull a mark far out, and the centre too.", "Densities of states are of both spins, and are converged to about 5%, except beside narrow peaks and in dips. Those at the Fermi level are averaged over about 0.1 eV, so beside a steep edge they take in its tail.", "The rest of the states lies in shells that aren't named, such as most elements' outer s, or in no orbital, as between the atoms. Most metals' empty p shells aren't projected on, so their neighbours' counts and shares take in part of that weight.", "The d shell of Y is wide enough to take in part of the neighbours' states, so its weight in the filled states and at the Fermi level can be too high."], "structure": {"cell": {"a": 9.11, "b": 5.02, "c": 11.703, "beta": 103.51}, "sites": [["Y", "2e", 0.0168, 0.25, 0.1138], ["Y", "2e", 0.1435, 0.25, 0.7085], ["Y", "2e", 0.3631, 0.25, 0.3532], ["Y", "2e", 0.6151, 0.25, 0.1672], ["Y", "2e", 0.6468, 0.25, 0.8923], ["Y", "2e", 0.7632, 0.25, 0.4828], ["Ag", "2e", 0.0394, 0.25, 0.3781], ["Ag", "2e", 0.2776, 0.25, 0.9685], ["Ag", "2e", 0.8405, 0.25, 0.7368], ["Al", "2e", 0.4469, 0.25, 0.6364]], "relaxed_in": "r²SCAN", "starting_structure": "a calculated one from the Alexandria database"}, "values": {"filled_shells": {"Y 4d": {"electrons_per_atom": 2.1, "centre_eV": -1.5, "lower_mark_eV": -4.6, "upper_mark_eV": -0.2}, "Ag 4d": {"electrons_per_atom": 9.7, "centre_eV": -5.27, "lower_mark_eV": -5.8, "upper_mark_eV": -4.9}, "Al 3p": {"electrons_per_atom": 2.6, "centre_eV": -1.7, "lower_mark_eV": -3.4, "upper_mark_eV": -0.5}}, "states_at_the_fermi_level_per_eV_per_atom": 0.72, "mean_states_per_eV_per_atom_in_ranges_from_the_fermi_level": {"−1.5 to 0 eV": 0.74, "−0.3 to 0 eV": 0.74, "0 to 0.3 eV": 0.81, "0 to 1.5 eV": 0.99}, "shares_at_the_fermi_level_percent": {"Y 4d": 77, "Al 3p": 4, "Ag 4d": 2, "the rest": 17}, "states_at_the_fermi_level_per_eV_per_atom_of_its_element": {"Y 4d": 0.92, "Ag 4d": 0.052, "Al 3p": 0.3}}, "ground_state": {"method": "r²SCAN", "program": "our DFT code", "energy_above_hull_meV_per_atom": 54, "magnetic_order": "none"}, "notes_on_the_results": {"notes": ["Within 1.5 eV of the Fermi level the density of states, per eV and atom and averaged over about 0.1 eV, is highest (1.17) at +1.10 eV. Within 1.5 eV of the Fermi level it is lowest (0.60) at the lower end of that range."]}, "run_times": {"this_property": ["Our DFT code, r²SCAN single point with density of states (20 atoms, 84 k-points, 624-point k-mesh for the density of states): 2.3 min on 16 vCPUs (Intel Xeon)."]}}